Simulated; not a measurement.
{"formula": "Cu8Ga2Al", "space_group": "C2/m", "property": "orbital make-up of the electronic states", "method": {"name": "r²SCAN, with Löwdin's projections of the states", "program": "our DFT code", "known_error": "In our tests on 61 crystals, our DFT code and VASP agreed within 0.05 eV on a centre and 1 point on a share nine times in ten, but another choice of orbitals often changes a share by 10 to 60% of itself, and typically moves a centre by 0.1 eV, or by 0.3 for an early metal's d and 0.7 for a metal's p."}, "notes": ["Our DFT code projects the states on free atoms' orbitals, made orthogonal by Löwdin's method, and our own script averages over energy, so counts and shares are approximate.", "A shell's centre is the mean energy of the middle 80% of its filled states, over all its element's atoms, and its marks are the means around their 10% and 90% points. Its count includes its share of the bonds, so a formally empty shell has one too.", "Energies are from the Fermi level, and states are counted down to −12 eV, or −17 for Ga 4s, Ga 4p and Al 3p. A shell may have gaps between its marks, so its centre is a mean and needn't be a level. Weight in a distant band can pull a mark far out, and the centre too.", "Densities of states are of both spins, and are converged to about 5%, except beside narrow peaks and in dips. Those at the Fermi level are averaged over about 0.1 eV, so beside a steep edge they take in its tail.", "The rest of the states lies in shells that aren't named, such as most elements' outer s, or in no orbital, as between the atoms. Most metals' empty p shells aren't projected on, so their neighbours' counts and shares take in part of that weight."], "values": {"filled_shells": {"Cu 3d": {"electrons_per_atom": 9.7, "centre_eV": -3.5, "lower_mark_eV": -4.8, "upper_mark_eV": -2.3}, "Ga 4s": {"electrons_per_atom": 1.3, "centre_eV": -7.18, "lower_mark_eV": -10.7, "upper_mark_eV": -1.4}, "Ga 4p": {"electrons_per_atom": 2.7, "centre_eV": -4.27, "lower_mark_eV": -8.5, "upper_mark_eV": -0.7}, "Al 3p": {"electrons_per_atom": 2.8, "centre_eV": -4.13, "lower_mark_eV": -7.5, "upper_mark_eV": -0.7}}, "states_at_the_fermi_level_per_eV_per_atom": 0.27, "mean_states_per_eV_per_atom_in_ranges_from_the_fermi_level": {"−1.5 to 0 eV": 0.31, "−0.3 to 0 eV": 0.26, "0 to 0.3 eV": 0.25, "0 to 1.5 eV": 0.23}, "shares_at_the_fermi_level_percent": {"Ga 4p": 27, "Cu 3d": 25, "Al 3p": 15, "Ga 4s": 5, "the rest": 28}, "states_at_the_fermi_level_per_eV_per_atom_of_its_element": {"Cu 3d": 0.092, "Ga 4s": 0.067, "Ga 4p": 0.4, "Al 3p": 0.45}}, "structure": {"cell": {"a": 13.234, "b": 3.646, "c": 5.783, "beta": 105.45}, "sites": [["Cu", "4i", 0.0902, 0, 0.4539], ["Cu", "4i", 0.1794, 0, 0.9161], ["Cu", "4i", 0.3628, 0, 0.8117], ["Cu", "4i", 0.4561, 0, 0.2722], ["Ga", "4i", 0.2779, 0, 0.3495], ["Al", "2a", 0, 0, 0]], "relaxed_in": "r²SCAN", "starting_structure": "a calculated one from the Alexandria database"}, "ground_state": {"method": "r²SCAN", "program": "our DFT code", "energy_above_hull_meV_per_atom": 21, "magnetic_order": "none"}, "notes_on_the_results": {"notes": ["Within 1.5 eV of the Fermi level the density of states, per eV and atom and averaged over about 0.1 eV, is highest (0.41) at the lower end of that range. Within 1.5 eV of the Fermi level it is lowest (0.19) at +1.00 eV."]}, "run_times": {"this_property": ["Our DFT code, r²SCAN single point with density of states (11 atoms, 700 k-points, 4,332-point k-mesh for the density of states): 85 s on 16 vCPUs (AMD EPYC)."]}}